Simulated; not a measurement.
{"formula": "C13H18BF4NO2", "space_group": "P2_1", "property": "spin–orbit splittings at the band edges", "method": {"name": "r²SCAN with spin–orbit coupling", "program": "dft", "known_error": "In our tests on 11 semiconductors with no atom heavier than tellurium, r²SCAN's split-off energies were typically 5% under the measured ones (in Carrier and Wei, arXiv:cond-mat/0403409), while its gaps are usually too narrow, and its spin splittings have had only one test against measurement (Sakano et al., arXiv:1205.3005)."}, "notes": ["The bands, and so the gap, were made self-consistent with spin–orbit coupling, with no atom moved.", "Coordinates of k are in the reciprocal axes of the conventional cell.", "The remaining notes are on the crystal's structure and ground state.", "In a crystal of molecules, the gap in r²SCAN+rVV10 was typically 35 to 45% narrower than by G₀W₀ in our tests."], "structure": {"cell": {"a": 5.472, "b": 7.37, "c": 17.045, "beta": 90.89}, "sites": [["C", "2a", 0.0242, 0, 0.2865], ["C", "2a", 0.0001, 0.7884, 0.9445], ["C", "2a", 0.0097, 0.2841, 0.3479], ["C", "2a", -0.0013, 0.7352, 0.8663], ["C", "2a", 0.0697, 0.088, 0.3667], ["C", "2a", 0.1959, 0.743, 0.9937], ["C", "2a", 0.1933, 0.6369, 0.8355], ["C", "2a", 0.2049, 0.5959, 0.7491], ["C", "2a", 0.2322, 0.7714, 0.6969], ["C", "2a", 0.291, 0.945, 0.7393], ["C", "2a", 0.3882, 0.6413, 0.9643], ["C", "2a", 0.386, 0.5889, 0.8859], ["C", "2a", 0.417, 0.6091, 0.1881], ["H", "2a", 0.0026, 0.354, 0.7103], ["H", "2a", 0.0416, 1.0364, 0.599], ["H", "2a", 0.0588, 0.5351, 0.5903], ["H", "2a", 0.1511, 0.3663, 0.0328], ["H", "2a", 0.137, 0.8645, 0.5445], ["H", "2a", 0.155, 0.2725, 0.1713], ["H", "2a", 0.1491, 0.3431, 0.3105], ["H", "2a", 0.1602, 0.4058, 0.4473], ["H", "2a", 0.182, 0.0251, 0.2494], ["H", "2a", 0.1964, 0.7864, 0.0545], ["H", "2a", 0.2547, 0.0675, 0.3893], ["H", "2a", 0.2325, 0.5857, 0.1659], ["H", "2a", 0.3791, 0.7462, 0.6555], ["H", "2a", 0.3645, 0.511, 0.7391], ["H", "2a", 0.4206, 0.7216, 0.2295], ["H", "2a", 0.456, 0.1346, 0.8593], ["H", "2a", 0.461, 0.0128, 0.137], ["H", "2a", 0.4587, 0.1028, 0.9981], ["B", "2a", 0.4986, 0.1994, 0.5722], ["O", "2a", 0.1515, 0.0725, 0.7433], ["O", "2a", 0.4854, 0.4443, 0.2285], ["N", "2a", 0.0038, 0.9061, 0.5825], ["F", "2a", 0.2804, 0.2294, 0.5296], ["F", "2a", 0.2985, 0.7319, 0.476], ["F", "2a", 0.4921, 0.5154, 0.4056], ["F", "2a", 0.4931, 0.81, 0.3624]], "relaxed_in": "r²SCAN+rVV10", "starting_structure": "a measured one from the Crystallography Open Database"}, "values": {"r²SCAN_gap_without_the_coupling_eV": 4.61, "r²SCAN_gap_with_the_coupling_eV": 4.61, "valence_top_at": "zone-boundary point k = (0.5, 0, −0.5)", "conduction_bottom_at": "Γ", "valence_spin_splitting_meV": 0, "valence_spin_splitting_coefficient_α_eV_Å": "under 0.05", "conduction_spin_splitting_meV": 0, "conduction_spin_splitting_coefficient_α_eV_Å": "under 0.05"}, "ground_state": {"method": "r²SCAN+rVV10", "program": "dft", "energy_above_hull_meV_per_atom": 127, "magnetic_order": "none"}, "notes_on_the_results": {"notes": ["Without the coupling, neither edge is a threefold level that lies clear of the other bands, so no split-off energy is given.", "Spins at the valence edge: the band's two branches lie within 1 meV of each other. Near the zone-boundary point k = (0.5, 0, −0.5) they have no splitting that is linear in k, or one with a coefficient under 0.05 eV Å.", "Spins at the conduction edge: the band's two branches lie within 1 meV of each other. Near Γ they have no splitting that is linear in k, or one with a coefficient under 0.05 eV Å.", "The remaining notes are on the crystal's structure and ground state.", "Its volume ends 5% smaller than in the measured structure from which it began. The calculation leaves out thermal and zero-point expansion."]}, "run_times": {"this_property": ["r²SCAN single point, 2 runs (78 atoms): 13 s (12 k-points) and 22 s (75 k-points) on 16 vCPUs.", "r²SCAN single point with band energies, 2 runs (78 atoms, 12 k-points): 17 s (bands at 30 k-points) and 25 s (bands at 43 k-points) on 16 vCPUs (AMD EPYC).", "r²SCAN+SOC single point with band energies (78 atoms, 12 k-points, with a search for the band edges over many further k-points): 5.2 min on 16 vCPUs (Intel Xeon).", "Together these used 1.7 vCPU-hours."]}}